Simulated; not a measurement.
{"formula": "AgMgGaSe3", "space_group": "Cm", "property": "Raman spectrum", "method": {"name": "harmonic modes at Γ, from force constants by displacements in r²SCAN+rVV10, and Born charges and Raman tensors by perturbation theory in r²SCAN, with Placzek's formula for a powder's areas at 532 nm and 300 K, off resonance", "program": "The DFT code, with our own scripts for the modes, their symmetries and their areas", "known_error": "In our tests on 40 insulators, half of 110 measured Raman lines were met within 1.4%, and nine in ten within 7%; the line of largest area was the one that is measured strongest in 8 of 10 crystals (whose spectra we took from memory), and no efficiency was set against a measured one."}, "notes": ["Strongest means of largest area. Widths aren't calculated, and a narrow line may stand taller.", "Only a few kinds of bond are examined in naming a mode's motion, so it may also stretch others.", "The remaining notes are on the crystal's structure and ground state.", "r²SCAN+rVV10 puts Cu's and Ag's filled d levels too high, so such a compound's gap is typically 0.6 to 1.1 eV too narrow, and can close."], "caution": "Some of these results are doubtful; see the notes after them.", "values": {"lines_allowed_by_symmetry": 15, "strongest_line_cm-1": 144, "strongest_line_percent_of_area": 20, "strongest_line_efficiency_1e-9_per_cm_per_sr": 1100, "total_efficiency_1e-9_per_cm_per_sr": 5200, "lines": [{"frequency_cm-1": 32, "symmetry": "A″", "area_percent_of_strongest": null, "kinetic_energy_and_motion": "Ag 44%, Se 42%"}, {"frequency_cm-1": 65, "symmetry": "A′", "area_percent_of_strongest": 22, "kinetic_energy_and_motion": "Ag 54%, Se 29%"}, {"frequency_cm-1": 73, "symmetry": "A″", "area_percent_of_strongest": 14, "kinetic_energy_and_motion": "Se 56%, Ga 30%"}, {"frequency_cm-1": 81, "symmetry": "A′", "area_percent_of_strongest": 24, "kinetic_energy_and_motion": "Ag 46%, Se 32%, Ga 15%"}, {"frequency_cm-1": 143, "symmetry": "A″", "area_percent_of_strongest": 46, "kinetic_energy_and_motion": "Se 68%, Ag 30%"}, {"frequency_cm-1": 144, "symmetry": "A′", "area_percent_of_strongest": 100, "kinetic_energy_and_motion": "Se 83%"}, {"frequency_cm-1": 150, "symmetry": "A′", "area_percent_of_strongest": 39, "kinetic_energy_and_motion": "Se 70%, Ag 18%"}, {"frequency_cm-1": 153, "symmetry": "A′", "area_percent_of_strongest": 35, "kinetic_energy_and_motion": "Se 63%, Ag 26%"}, {"frequency_cm-1": 190, "symmetry": "A″", "area_percent_of_strongest": 19, "kinetic_energy_and_motion": "Se 55%, Ga 45%; stretches Ga–Se"}, {"frequency_cm-1": 195, "symmetry": "A′", "area_percent_of_strongest": 64, "kinetic_energy_and_motion": "Se 93%"}, {"frequency_cm-1": 245, "symmetry": "A′", "area_percent_of_strongest": 55, "kinetic_energy_and_motion": "Ga 56%, Se 41%; stretches Ga–Se"}, {"frequency_cm-1": 268, "symmetry": "A′", "area_percent_of_strongest": 44, "kinetic_energy_and_motion": "Mg 69%, Se 25%"}, {"frequency_cm-1": 271, "symmetry": "A′", "area_percent_of_strongest": 22, "kinetic_energy_and_motion": "Ga 52%, Se 39%; stretches Ga–Se"}, {"frequency_cm-1": 289, "symmetry": "A″", "area_percent_of_strongest": 2, "kinetic_energy_and_motion": "Mg 75%, Se 25%"}, {"frequency_cm-1": 308, "symmetry": "A′", "area_percent_of_strongest": 3, "kinetic_energy_and_motion": "Mg 82%, Se 18%"}], "optical_modes_by_where_symmetry_allows_them": {"Raman and infrared": "10A′ + 5A″"}, "mean_electronic_permittivity": 6.31}, "structure": {"cell": {"a": 13.7, "b": 4.051, "c": 6.013, "beta": 115.65}, "sites": [["Ag", "2a", 0, 0, 0], ["Mg", "2a", 0.3271, 0, 0.3167], ["Ga", "2a", 0.6588, 0, 0.6695], ["Se", "2a", 0.1665, 0, 0.4377], ["Se", "2a", 0.4977, 0, 0.7179], ["Se", "2a", 0.8182, 0, 0.0538]], "relaxed_in": "r²SCAN+rVV10", "starting_structure": "a calculated one, made by putting other elements into a structure from the Materials Project or the Crystallography Open Database and relaxing it with the learned potential PET-OMat"}, "ground_state": {"method": "r²SCAN+rVV10", "program": "dft", "energy_above_hull_meV_per_atom": 37, "magnetic_order": "none"}, "notes_on_the_results": {"notes": ["Its lines under 50 cm⁻¹ aren't counted among the strongest, in the shares or in the efficiencies. They lie close to the laser's own line, and their areas go nearly as the inverse square of an unsure frequency. As calculated, and in percent of the strongest line above 50 cm⁻¹, the area is 109 at 32 cm⁻¹.", "A spectrum might not resolve the strongest and the line at 143.3 cm⁻¹. As one line, they would have an efficiency of 1544 × 10⁻⁹ per cm and steradian, but only vibrations that symmetry makes equal count as one line here.", "In the vibration at 144 cm⁻¹, with the largest move of an atom taken as 0.1 Å, the first-order changes of length include +0.01 to +0.02 Å for Ga–Se (2.35 to 2.49 Å long, and changing most at 2.40), +0.03 to +0.05 Å for Mg–Se (2.53 to 2.60 Å long, and changing most at 2.60) and −0.08 to +0.01 Å for Ag–Se (2.63 to 2.65 Å long).", "For the three strongest lines above 50 cm⁻¹, the sites with at least 15% of the kinetic energy are: Se2 (58%) and Se1 (20%) in the A′ line at 144 cm⁻¹; Se1 (51%), Se3 (23%) and Se2 (20%) in the A′ line at 195 cm⁻¹; Ga (56%) and Se3 (35%) in the A′ line at 245 cm⁻¹. An element's sites are numbered in the structure's order.", "With a least direct gap of only 0.80 eV in r²SCAN+rVV10, the Raman strengths are rough, and in our test a gap of 1.2 eV gave ZnO the wrong strongest line. They grow fast as a gap narrows, so any error in the gap shows in them, and a laser of 2.33 eV that is near the real gap, or above it, gives other strengths, by resonance.", "Polar modes are given at their transverse frequencies, with only the Raman area that is scattered within about 15 cm⁻¹ of those. Their longitudinal and oblique waves scatter at other frequencies, up to 333 cm⁻¹, and are left out of the lines, the total and the shares.", "A separate calculation of its harmonic spectrum, by frozen waves, found no imaginary mode at its own wavevectors."]}, "run_times": {"this_property": ["r²SCAN+rVV10 finite-difference Γ-point phonons with their ground state (6 atoms, 144 k-points): 7 s on one H100 GPU.", "r²SCAN DFPT permittivity and Born charges with their ground state (6 atoms, 144 k-points, further k-points of its own for the field's response): 74 s on 4 vCPUs (AMD EPYC).", "r²SCAN DFPT Raman tensors and χ⁽²⁾ with their ground state (6 atoms, 144 k-points, 700-point k-mesh for the density and further k-points of its own for the field's response): 8.6 min on 16 vCPUs (AMD EPYC).", "Together these used 2.4 vCPU-hours and 7 s of an H100."]}}